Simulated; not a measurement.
{"formula": "Rb2NaCaCl5", "space_group": "Cmcm", "property": "orbital make-up of the electronic states", "method": {"name": "r²SCAN+rVV10, with Löwdin's projections of the states", "program": "our DFT code", "known_error": "In our tests on 61 crystals, our DFT code and VASP agreed within 0.05 eV on a centre and 1 point on a share nine times in ten, but another choice of orbitals often changes a share by 10 to 60% of itself, and typically moves a centre by 0.1 eV, or by 0.3 for an early metal's d and 0.7 for a metal's p."}, "notes": ["Our DFT code projects the states on free atoms' orbitals, made orthogonal by Löwdin's method, and our own script averages over energy, so counts and shares are approximate.", "A shell's centre is the mean energy of the middle 80% of its filled states, over all its element's atoms, and its marks are the means around their 10% and 90% points. Its count includes its share of the bonds, so a formally empty shell has one too.", "Energies are from the valence-band top, and states are counted down to −17 eV. A shell may have gaps between its marks, so its centre is a mean and needn't be a level. Weight in a distant band can pull a mark far out, and the centre too.", "The shares of the highest filled and the lowest empty state are means over any states that are degenerate with them. Those within 0.3 eV can differ, since a flatter band nearby can outweigh that state.", "The empty d shell of Ca is projected on for the shares, and not for the counts.", "The d shell of Ca is wide enough to take in part of the neighbours' states, so its weight in the filled states can be too high.", "These states are calculated without spin–orbit coupling, which would split Rb 4p.", "The remaining notes are on the crystal's structure and ground state.", "The gap of a halide in r²SCAN+rVV10 is typically 25 to 35% too narrow, by our tests."], "caution": "Some of these results are doubtful; see the notes after them.", "structure": {"cell": {"a": 4.305, "b": 19.588, "c": 11.991}, "sites": [["Rb", "8f", 0, 0.3808, 0.0326], ["Na", "4c", 0, 0.0091, 0.25], ["Ca", "4c", 0, 0.7257, 0.25], ["Cl", "4a", 0, 0, 0], ["Cl", "4c", 0, 0.5867, 0.25], ["Cl", "4c", 0, 0.8663, 0.25], ["Cl", "8f", 0, 0.2184, 0.106]], "relaxed_in": "r²SCAN+rVV10", "starting_structure": "a calculated one from the Alexandria database"}, "values": {"filled_shells": {"Rb 4p": {"electrons_per_atom": 6.0, "centre_eV": -8.43, "lower_mark_eV": -8.5, "upper_mark_eV": -8.3}, "Cl 3p": {"electrons_per_atom": 5.8, "centre_eV": -1.1, "lower_mark_eV": -2.0, "upper_mark_eV": -0.4}}, "shares_within_0.3_eV_of_the_valence_band_top_percent": {"Cl 3p": 98, "the rest": 1}, "shares_within_0.3_eV_of_the_conduction_band_bottom_percent": {"Ca 3d": 46, "Cl 3p": 2, "the rest": 53}, "shares_of_the_highest_filled_state_percent": {"Cl 3p": 99, "the rest": 1}, "shares_of_the_lowest_empty_state_percent": {"Ca 3d": 4, "the rest": 95}}, "ground_state": {"method": "r²SCAN+rVV10", "program": "our DFT code", "energy_above_hull_meV_per_atom": 33, "magnetic_order": "none"}, "notes_on_the_results": {"notes": ["The highest energy at which Rb 4p holds most of the states is −8.28 eV, and the next band begins 5.80 eV above that.", "The rest of the states lies in shells that aren't named, such as most elements' outer s, or in no orbital, as between the atoms. At the conduction-band bottom it is so large that the named shells are a poor description. Most metals' empty p shells aren't projected on, so their neighbours' counts and shares take in part of that weight.", "The remaining notes are on the crystal's structure and ground state.", "The crystal's relaxation began in space group Cmc2_1 with 18 atoms in the primitive cell, and ended within 0.03 Å of the higher symmetry of space group Cmcm."]}, "run_times": {"this_property": ["Our DFT code, r²SCAN+rVV10 single point with density of states, 2 runs (18 atoms, 108 k-points, 845-point k-mesh for the density of states): 61 s to 2.3 min each on 16 vCPUs.", "Of these, the runs added for the analysis of the shells (methods run: r²SCAN+rVV10) used 16 vCPU-minutes.", "Of these, the runs added for the analysis of the band edges (methods run: r²SCAN+rVV10) used 37 vCPU-minutes.", "A calculation may also rest on runs that weren't added for it."]}}